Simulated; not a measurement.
{"material": "amorphous La₂Hf₂O₇", "defect": "interstitial F", "method": "These results are calculated by density functional theory, in the hybrid HSE06 unless a key names another functional. The film is modelled by 6 periodic cells, with no surface, which were chosen from 8 for a low energy and a wide gap. First the learned potential PET-MAD-S 1.6 quenched them from the melt at about 80 K/ps, with springs to keep hot anions from pairing. r²SCAN then aged each by keeping whichever of over 100 local disturbances lowered it, and r²SCAN+rVV10 relaxed it to zero stress. Plain r²SCAN then relaxed its atoms once more. Each site is a random hollow of a cell. The film only relaxes about the defect, and isn't melted or annealed with it, so an impurity that was there during growth may be bonded otherwise. The search can move the defect by a bond or more, and to another place at each charge. Our plane-wave PAW DFT code relaxed each charge at fixed volume and spin, first in r²SCAN (500 eV) from distorted starts and from the neighbouring charges' structures, and then in HSE06 (450 eV) from the best of those, at Γ. Spin–orbit coupling and zero-point motion are left out. Charged cells have Kumagai and Oba's correction, and vertical levels that of Gake et al., both in our own code, with the film's dielectric constants from perturbation theory in r²SCAN, at Γ in one to three of its cells.", "known_error": "In our tests, mostly on vacancies, H and main-group guests in oxides and nitrides, a site's thermodynamic level in HSE06 moved by 0.05 eV in VASP at the same structures (root mean square), by 0.2 in a cell four times as large, and by 0.2 with 60% more starts, which moved a mean of six sites by 0.1. Most hardly moved, and a few by 1 eV or more. Those starts moved HSE06's vertical levels by 0.4 eV, and formation energies in both HSE06 and r²SCAN by 0.2, apart from two sites in Si₃N₄. Where we compared them, HSE06's gaps of such cells lay from about 1.5 eV under measured ones (SiO₂ and AlN) to about 1 over (Nb₂O₅), so whether a level near an edge is in a real film's gap isn't settled.", "check_against_measurements": "In HSE06, eleven vertical levels in amorphous oxides were 0.9 eV from measured absorption, photoemission and detrapping energies (root mean square), which misses our bar of 0.6, though an absorption also has the attraction that these leave out. The error in a change was 1.2 eV, against 2.1 for predicting none. HSE06's thermodynamic levels in two silicate glasses failed against redox potentials in melts: under 80% of pairs were in order, and changes were worse than predicting none. A melt compensates each charge and these cells don't, and the errors follow the defect's charge, by about 1 eV for each unit.", "definitions": "A level is the Fermi level at which two relaxed charges are equal in energy, whatever barrier lies between them. A vertical level keeps the atoms of its first charge, and has no attraction between electron and hole. Each method's edges are its own highest filled and lowest empty levels of the same cell with nothing added. They can be tail states, and they and the film's own traps can lie on the miscoordinated atoms that a fast quench leaves. U is the level at which a charge gains an electron less that at which it loses one. It is given only at sites where every carrier is on or beside the defect, so its mean needn't be the difference of the mean levels. A carrier counts as spread if under about half of it lies in a sphere of 15 atoms' volume. So small a cell can't hold a shallow, hydrogen-like state. A state with no unpaired electron is spin-restricted. Each method has its own state of each charge, which is the lowest that it found, except that one with a spread carrier has to be 0.7 eV lower to count, and one with a carrier trapped elsewhere 0.5 eV. Charges that weren't tried can be lower, as the film itself can trap further carriers. A bond is any contact within 0.45 Å of the covalent radii's sum that no third atom bridges at over 80°. Formation energies have the Fermi level at the method's own valence edge, and exchange atoms with F₂ molecules. They leave out what the glass itself gained, where undoing the defect shows a gain. An atom's spin or share is that in its Voronoi cell.", "charges_tried": ["0", "−1"], "site": "1 of 6", "place_angstrom": [1.6, 7.89, 0.77], "the_host_cells_atoms_by_number_of_bonds_in_r2scan": {"Hf": {"6": 19, "7": 1}, "La": {"5": 1, "6": 3, "7": 10, "8": 6}, "O": {"3": 19, "4": 50, "5": 1}}, "structure_before_relaxing_made_from_the_r2scan_host": {"lattice_angstrom": [[11.608, 0.095, 0.041], [0.098, 11.899, -0.053], [0.039, -0.054, 11.783]], "positions_angstrom": {"Hf1": [2.3, 10.76, 7.06], "Hf2": [0.79, 4.84, 4.9], "Hf3": [5.36, 8.16, 6.42], "Hf4": [9.33, 5.96, 0.59], "Hf5": [12.0, 3.34, 2.04], "Hf6": [7.18, 4.64, 6.72], "Hf7": [10.53, 9.94, 8.45], "Hf8": [11.01, 7.3, 10.28], "Hf9": [6.46, 11.43, 2.83], "Hf10": [2.31, 1.45, 9.1], "Hf11": [8.48, 4.21, 9.74], "Hf12": [7.86, 10.2, 6.38], "Hf13": [11.11, 9.93, 4.59], "Hf14": [5.86, 2.86, 3.51], "Hf15": [9.37, 4.67, 3.54], "Hf16": [5.29, 5.91, 8.94], "Hf17": [5.64, 5.4, 0.43], "Hf18": [10.75, 1.04, 11.01], "Hf19": [11.95, 11.83, 1.99], "Hf20": [5.27, 2.53, 9.49], "La21": [11.95, 7.47, 2.62], "La22": [5.07, 8.8, 0.74], "La23": [3.11, 9.66, 3.96], "La24": [3.27, 1.43, 1.13], "La25": [8.85, 1.22, 4.67], "La26": [11.21, 3.37, 7.79], "La27": [3.75, 5.93, 3.11], "La28": [5.24, 10.35, 9.31], "La29": [2.32, 4.95, -1.04], "La30": [9.91, 7.21, 6.02], "La31": [0.83, 1.23, 5.16], "La32": [8.38, 0.95, 8.76], "La33": [7.75, 7.97, 9.56], "La34": [5.32, 0.71, 6.45], "La35": [3.8, 4.11, 6.44], "La36": [8.78, 10.27, 12.15], "La37": [7.78, 2.22, 0.89], "La38": [1.71, 7.23, 7.32], "La39": [1.63, 10.26, 10.71], "La40": [7.38, 8.02, 3.5], "O41": [5.92, 3.92, 1.78], "O42": [-0.69, 1.63, 12.9], "O43": [8.58, 3.53, 7.79], "O44": [11.54, 5.56, 6.75], "O45": [3.67, 5.67, 0.75], "O46": [4.19, 15.46, 3.96], "O47": [1.38, 4.94, 2.91], "O48": [5.87, 10.18, 6.88], "O49": [4.84, 4.4, 10.46], "O50": [3.82, 1.71, 10.62], "O51": [5.62, 1.35, 1.9], "O52": [7.48, 5.73, 8.66], "O53": [8.1, 0.23, 2.09], "O54": [2.48, 5.85, 5.37], "O55": [5.7, 3.97, 8.1], "O56": [7.17, 2.68, 10.26], "O57": [1.06, -1.17, 5.42], "O58": [7.46, 10.51, 4.42], "O59": [8.72, 0.52, 11.18], "O60": [1.48, 3.27, 9.17], "O61": [9.97, 2.69, 9.98], "O62": [3.13, 11.29, 8.85], "O63": [11.04, 11.21, 0.35], "O64": [1.2, 12.61, 10.5], "O65": [1.77, 3.29, 0.6], "O66": [10.79, 6.0, 4.16], "O67": [0.92, 9.56, 8.04], "O68": [3.4, 5.74, 8.36], "O69": [8.04, 3.09, 3.33], "O70": [9.97, 9.96, 6.36], "O71": [3.36, 8.91, 6.64], "O72": [5.82, 6.83, 1.88], "O73": [8.41, 5.35, 5.27], "O74": [10.23, 4.37, 1.59], "O75": [0.47, -2.08, 2.81], "O76": [10.11, 7.82, 8.42], "O77": [3.9, 2.15, 7.91], "O78": [10.5, -0.09, 9.21], "O79": [8.98, 7.74, 11.55], "O80": [10.99, 9.3, 10.36], "O81": [1.21, 6.81, 9.69], "O82": [12.95, 1.63, 2.8], "O83": [5.53, 7.96, 8.49], "O84": [10.8, 11.91, 3.81], "O85": [3.54, 11.6, 5.65], "O86": [11.29, 6.77, 0.47], "O87": [1.33, 0.75, 7.48], "O88": [7.07, 9.62, 1.88], "O89": [7.77, 0.34, 6.58], "O90": [7.76, 4.86, -0.12], "O91": [0.42, 8.12, 5.25], "O92": [6.01, 0.71, 8.83], "O93": [3.73, 9.47, 10.88], "O94": [9.95, 5.5, 10.23], "O95": [1.49, 3.3, 5.99], "O96": [6.71, 9.75, -0.85], "O97": [11.01, 3.4, 4.01], "O98": [6.22, 1.01, 4.32], "O99": [8.61, 6.21, 2.43], "O100": [5.6, 6.07, 6.63], "O101": [8.39, 10.16, 8.48], "O102": [2.1, 11.41, 1.05], "O103": [6.24, 3.32, 5.58], "O104": [7.49, 8.18, 6.09], "O105": [-1.85, 8.52, 3.77], "O106": [2.62, 7.84, 2.62], "O107": [5.87, 6.81, 10.77], "O108": [10.42, 1.79, 6.3], "O109": [4.63, 10.61, 2.49], "O110": [5.01, 8.07, 4.44], "F111": [1.6, 7.89, 0.77]}}, "gap_in_hse06_ev": 5.25, "gap_in_r2scan_ev": 4.15, "levels": [{"charges": "0/−1", "above_valence_edge_in_hse06_ev": 0.81, "below_conduction_edge_in_hse06_ev": 4.44, "above_valence_edge_in_r2scan_ev": 0.16, "notes_on_hse06": ["Here the spin changes on the atoms beside the F, and hardly on the F itself."]}], "vertical_levels": [{"from_charge": "0", "to_charge": "−1", "above_valence_edge_in_hse06_ev": 2.53, "below_conduction_edge_in_hse06_ev": 2.72}], "states_in_hse06": [{"charge": "0", "unpaired_electrons": 1, "carriers": "on or beside the defect", "lowest_of_the_charges_tried_at_fermi_levels": "below 0.81 eV", "formation_energy_in_hse06_ev": -1.88, "formation_energy_in_r2scan_ev": -2.29, "bonds_of_the_added_F": "Hf at 2.16, La at 2.43, La at 2.62 Å", "atoms_with_most_spin": [{"atom": "O80", "spin": 0.52, "from_the_added_atom_angstrom": 2.7, "bonds": "Hf at 2.06, Hf at 2.10, La at 2.84, La at 2.89, La at 3.17 Å"}, {"atom": "O76", "spin": 0.47, "from_the_added_atom_angstrom": 4.0, "bonds": "Hf at 2.21, Hf at 2.31, La at 2.62, La at 2.68 Å"}], "other_minima": [{"uncorrected_energy_over_this_in_hse06_ev": -0.17, "unpaired_electrons": 1, "carriers": "some trapped elsewhere in the film"}], "unpaired_electrons_tried_in_either_method": [1], "starts": {"HSE06": 2, "r²SCAN": 13}, "largest_force_ev_per_angstrom": 0.021, "relaxed_positions_of_atoms_that_moved_over_0.15_angstrom": {"Hf7": [10.51, 10.07, 8.29], "Hf8": [11.12, 7.28, 10.57], "La21": [11.99, 7.48, 2.48], "La33": [7.91, 7.93, 9.69], "O74": [10.02, 4.14, 1.65], "O76": [10.25, 7.89, 8.52], "O79": [9.11, 7.73, 11.86], "O80": [10.45, 9.24, 10.17], "O81": [1.13, 6.62, 9.67], "O83": [5.69, 7.99, 8.49], "O86": [11.31, 6.25, 0.53], "O94": [9.82, 5.68, 10.25], "F111": [0.69, 8.44, 0.06]}}, {"charge": "−1", "unpaired_electrons": 0, "lowest_of_the_charges_tried_at_fermi_levels": "above 0.81 eV", "formation_energy_in_hse06_ev": -1.07, "formation_energy_in_r2scan_ev": -2.13, "correction_included_in_hse06_ev": 0.01, "bonds_of_the_added_F": "Hf at 2.18, La at 2.39, La at 2.70 Å", "unpaired_electrons_tried_in_either_method": [0], "starts": {"HSE06": 1, "r²SCAN": 9}, "largest_force_ev_per_angstrom": 0.016, "relaxed_positions_of_atoms_that_moved_over_0.15_angstrom": {"Hf4": [9.23, 5.93, 0.7], "Hf8": [11.12, 7.33, 10.47], "La33": [7.9, 7.91, 9.76], "O67": [0.96, 9.63, 8.28], "O73": [8.49, 5.27, 5.38], "O74": [10.03, 4.18, 1.65], "O76": [10.54, 7.78, 8.25], "O79": [8.8, 7.74, 12.02], "O80": [10.23, 9.18, 10.3], "O81": [1.17, 6.61, 9.68], "O83": [5.68, 7.98, 8.48], "O86": [11.21, 6.39, 0.51], "O93": [3.86, 9.57, 10.87], "O94": [9.74, 5.81, 10.25], "O99": [8.51, 6.09, 2.57], "O101": [8.33, 9.99, 8.39], "F111": [0.74, 8.46, -0.02]}}]}